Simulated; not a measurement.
{"formula": "Fe3O2(BO3)", "space_group": "Pbam", "property": "magnetic ordering temperature, exchange couplings and magnons", "method": {"name": "r²SCAN+U (U = 2.5 eV on Fe) fit to collinear orders' energies, with a classical Monte Carlo", "program": "The DFT code and UppASD 6.0.2", "known_error": "On oxides and fluorides with a U it was mostly too low, and came within a quarter of the measured ordering temperature for 7 of 9 in our first test but only 1 of 11 in a second, where it gave 0.1 to 2 times the measured one, and it was far too high for a ferromagnetic iodide."}, "notes": ["These values belong to the calculated collinear order, which may well not be the real one, and another order would have others.", "The couplings are from the energies of collinear orders, with the relaxed crystal held. 21 runs were made, in cells of up to 72 atoms. The k-meshes have 12 to 24 points. The order's distortion, which is averaged out of the structure, is left out of these runs too. It lowers the calculated order, so the model can understate that order's stability and its ordering temperature.", "The Curie–Weiss temperature is much rougher than an ordering temperature, and can have the wrong sign where couplings compete.", "A coupling's neighbours are the number of such pairs that an atom of its first site has, on average.", "With a U the couplings and magnons may still be too strong. Classical spins order too low, which can hide that in the temperature.", "An element's sites are numbered as they come in the structure.", "The remaining notes are on the crystal's structure and ground state.", "In our tests on oxides, the gap in r²SCAN with a U missed measured ones by 0.5 eV on average, and was about as often too wide as too narrow.", "r²SCAN+U can choose the wrong magnetic order, or give one to a crystal that really has none."], "caution": "Some of these results are doubtful; see the notes after them.", "values": {"neel_temperature_K": null, "mean_field_temperature_K": null, "curie_weiss_temperature_K": -187, "model_keeps_the_order": null, "magnon_bandwidth_meV": null, "mean_spins_with_what_they_induce_μB": {"Fe1": 4.0, "Fe2": 4.0, "Fe3": 5.0, "Fe4": 4.0}, "chief_couplings": [{"pair": "Fe1–Fe3", "distance_Å": 2.8, "neighbours": 2, "spins": "parallel", "J_meV": 41.9}, {"pair": "Fe1–Fe3", "distance_Å": 4.16, "neighbours": 4, "spins": "opposed", "J_meV": -24.9}, {"pair": "Fe2–Fe3", "distance_Å": 3.12, "neighbours": 4, "spins": "half opposed", "J_meV": -3.5}, {"pair": "Fe1–Fe4", "distance_Å": 3.18, "neighbours": 4, "spins": "half opposed", "J_meV": 2.1}, {"pair": "Fe3–Fe4", "distance_Å": 3.18, "neighbours": 2, "spins": "half opposed", "J_meV": -1.9}, {"pair": "Fe3–Fe4", "distance_Å": 3.43, "neighbours": 2, "spins": "half opposed", "J_meV": -22.4}, {"pair": "Fe2–Fe4", "distance_Å": 3.37, "neighbours": 2, "spins": "opposed", "J_meV": -10.6}]}, "structure": {"cell": {"a": 9.513, "b": 12.316, "c": 3.08}, "sites": [["Fe", "2a", 0, 0, 0], ["Fe", "2d", 0, 0.5, 0.5], ["Fe", "4g", 0.2444, 0.387, 0], ["Fe", "4h", -0.0018, 0.2261, 0.5], ["B", "4g", 0.2349, 0.638, 0], ["O", "4g", 0.1209, 0.1383, 0], ["O", "4g", 0.1598, 0.542, 0], ["O", "4g", 0.1628, 0.7352, 0], ["O", "4h", 0.1174, 0.918, 0.5], ["O", "4h", 0.1105, 0.3595, 0.5]], "relaxed_in": "r²SCAN+U (U = 2.5 eV on Fe)", "starting_structure": "a measured one from the Crystallography Open Database"}, "ground_state": {"method": "r²SCAN+U", "program": "dft", "energy_above_hull_meV_per_atom": 0, "magnetic_order": "antiferromagnetic"}, "notes_on_the_results": {"notes": ["They are fitted to E = −Σ J e·e over pairs of unit vectors, so a positive J favours parallel spins. There are 16 couplings, out to 5.3 Å, which take in those of longer bonds. Of the couplings, 9 are too small to tell from none, and taken as none. The fit misses the energies by 2.0 meV per spin, where those energies span 68 meV per spin. So large a misfit could hide weak couplings that matter, so the results are rough.", "All of one atom's couplings add up to: Fe1 +183, Fe2 +21.2, Fe3 +91.7, Fe4 +10.6 meV. In such a sum each counts as positive where it favours this order. In the model, parallel spins lie 57 meV per spin above this order, with the structure held.", "Cooled in UppASD, the model ends in a spiral or canted state, 3.1 meV per spin below this order. That gain is 8.4% of the cooled state's energy. In that state the Fe3–Fe4 pairs at 3.43 Å that are parallel in this order have a mean cosine of −0.42, and the Fe3–Fe4 pairs at 3.43 Å that are opposed in this order have a mean cosine of −0.42. The gain is under twice what the fit misses its own energies by, so it doesn't show which state is really lower.", "In a classical Monte Carlo (UppASD) the cooled state orders at 36 K, against 502 K in mean field. Since that state isn't the collinear order that was calculated, neither of its temperatures is given as a value. Many other orders have almost the same energy, and the order in which the simulated sample began may only be frozen in, so the Monte Carlo's figure is an upper bound.", "With the same couplings, quantum spins that all had one S would have mean-field and Curie–Weiss temperatures (S + 1)/S times as large as these classical ones. But the model's moments differ in size, and if the real spins do too, no such factor holds.", "The remaining notes are on the crystal's structure and ground state.", "The lowest calculated mixture of competing phases rests on the fitted energy of Fe, with which that metal's compounds are usually off by 0.1 eV for each of its atoms, and seldom by over 0.3. Alloys and other metal-rich compounds of Fe are left out in r²SCAN+U, and one of them might lower the mixture.", "In its magnetic order, a distortion shifts atoms by up to 0.03 Å, which is averaged out in the structure that is given."]}, "run_times": {"this_property": ["r²SCAN+U single point, 16 runs (spin-polarised): from 24 s (36 atoms, 24 k-points) to 75 s (72 atoms, 12 k-points) on 16 vCPUs (AMD EPYC), summing to 12 min.", "r²SCAN+U single point, 5 runs (36 atoms, 24 k-points, spin-polarised): 79 s to 3.1 min each on 4 vCPUs, summing to 9.4 min.", "UppASD, classical Heisenberg Monte Carlo temperature scan with the model's ground state (24 spins and 96 couplings per cell, supercells of some thousands of spins): 36 s on 16 vCPUs (Intel Xeon).", "Together these used 3.9 vCPU-hours."]}}